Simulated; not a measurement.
{"formula": "LiPaNSe", "space_group": "R-3m", "property": "orbital make-up of the electronic states", "method": {"name": "r²SCAN, with Löwdin's projections of the states", "program": "our DFT code", "known_error": "In our tests on 61 crystals, our DFT code and VASP agreed within 0.05 eV on a centre and 1 point on a share nine times in ten, but another choice of orbitals often changes a share by 10 to 60% of itself, and typically moves a centre by 0.1 eV, or by 0.3 for an early metal's d and 0.7 for a metal's p."}, "notes": ["Our DFT code projects the states on free atoms' orbitals, made orthogonal by Löwdin's method, and our own script averages over energy, so counts and shares are approximate.", "A shell's centre is the mean energy of the middle 80% of its filled states, over all its element's atoms, and its marks are the means around their 10% and 90% points. Its count includes its share of the bonds, so a formally empty shell has one too.", "What a shell has below the lowest energy that is counted, as in the 2s bands of N, O and F, is left out, so its count can be short.", "Energies are from the valence-band top, and states are counted down to −12 eV. A shell may have gaps between its marks, so its centre is a mean and needn't be a level. Weight in a distant band can pull a mark far out, and the centre too.", "In reality the 5f states of Pa are much changed by spin–orbit coupling and by correlation, which are left out, so their figures are only a rough guide.", "The shares of the highest filled and the lowest empty state are means over any states that are degenerate with them. Those within 0.3 eV can differ, since a flatter band nearby can outweigh that state.", "The rest of the states lies in shells that aren't named, such as most elements' outer s, or in no orbital, as between the atoms. Most metals' empty p shells aren't projected on, so their neighbours' counts and shares take in part of that weight.", "The d shell of Pa is wide enough to take in part of the neighbours' states, so its weight in the filled states can be too high.", "These states are calculated without spin–orbit coupling, which would split Se 4p.", "The remaining notes are on the crystal's structure and ground state.", "Few compounds of Pa have been made, so a missing competing phase is likelier than usual.", "A partly filled 5f shell has several states in r²SCAN, and a calculation can end in one that is up to 0.1 eV per atom above the lowest, with another gap and another ranking of the magnetic orders.", "r²SCAN puts the filled 5f levels of protactinium too high and the empty ones too low, so the real gap may be much wider than r²SCAN's.", "r²SCAN can choose the wrong magnetic order, or give one to a crystal that really has none."], "caution": "The crystal's structure or ground state is in some doubt; see the notes after the results.", "structure": {"cell": {"a": 3.953, "c": 31.629}, "sites": [["Li", "6c", 0, 0, 0.1941], ["Pa", "6c", 0, 0, 0.3768], ["N", "6c", 0, 0, 0.3063], ["Se", "6c", 0, 0, 0.1106]], "relaxed_in": "r²SCAN", "starting_structure": "a calculated one from the Alexandria database"}, "values": {"filled_shells": {"Pa 6d": {"electrons_per_atom": 1.9, "centre_eV": -4.28, "lower_mark_eV": -5.5, "upper_mark_eV": -1.4}, "Pa 5f": {"electrons_per_atom": 1.6, "centre_eV": -1.92, "lower_mark_eV": -4.4, "upper_mark_eV": 0.0}, "N 2p": {"electrons_per_atom": 3.7, "centre_eV": -3.99, "lower_mark_eV": -5.2, "upper_mark_eV": -2.7}, "Se 4p": {"electrons_per_atom": 4.9, "centre_eV": -3.79, "lower_mark_eV": -5.2, "upper_mark_eV": -2.7}}, "shares_within_0.3_eV_of_the_valence_band_top_percent": {"Pa 5f": 71, "Pa 6d": 20, "Se 4p": 2, "N 2p": 2, "the rest": 4}, "shares_within_0.3_eV_of_the_conduction_band_bottom_percent": {"Pa 5f": 88, "Pa 6d": 7, "Se 4p": 1, "N 2p": 1, "the rest": 2}, "shares_of_the_highest_filled_state_percent": {"Pa 5f": 73, "Pa 6d": 20, "N 2p": 2, "Se 4p": 2, "the rest": 2}, "shares_of_the_lowest_empty_state_percent": {"Pa 5f": 89, "Pa 6d": 7, "N 2p": 1, "Se 4p": 1, "the rest": 3}}, "ground_state": {"method": "r²SCAN", "program": "our DFT code", "energy_above_hull_meV_per_atom": 36, "magnetic_order": "antiferromagnetic"}, "notes_on_the_results": {"notes": ["The remaining notes are on the crystal's structure and ground state.", "The ground state's moments on protactinium are the spins alone, without the orbital moments that spin–orbit coupling brings. The real moments on protactinium, and their order, may be quite different, or they may vanish."]}, "run_times": {"this_property": ["Our DFT code, r²SCAN single point with density of states (8 atoms, 9×9×9 k-mesh, 16×16×16 k-mesh for the density of states, spin-polarised): 3.1 min on 16 vCPUs (Intel Xeon)."]}}